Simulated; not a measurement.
{"formula": "Sr2Ca2SbAsO", "space_group": "I4mm", "property": "Bader charges", "method": {"name": "r²SCAN+rVV10, with Bader's analysis of the density", "program": "our DFT code", "known_error": "In our tests on over 100 crystals, our DFT code's and VASP's mean charges of an element differed by 0.01 e in the median, and by about 0.3 e at most, in perchlorates, where our DFT code's match a calculation with all the electrons."}, "notes": ["A Bader charge is not an oxidation state: in a salt it's usually smaller, and in an alloy it also counts how the atoms share the space.", "Our own script averages the atoms' charges, and gives any maximum of the density on a bond between two like atoms of a non-metal or metalloid to those atoms.", "The values leave out spin–orbit coupling.", "The remaining notes are on the crystal's structure and ground state.", "The gap in r²SCAN+rVV10 is typically 20 to 30% too narrow, by our tests.", "With spin–orbit coupling a gap in r²SCAN+rVV10 is usually too narrow, so it needn't be nearer the real one than the gap without."], "values": {"mean_charges_e": {"Sr": 1.42, "Ca": 1.42, "Sb": -2.06, "As": -2.08, "O": -1.54}, "mean_basin_volumes_Å3": {"Sr": 20.8, "Ca": 13.4, "Sb": 51.4, "As": 45.2, "O": 16.2}}, "structure": {"cell": {"a": 4.679, "c": 16.557}, "sites": [["Sr", "2a", 0, 0, 0], ["Sr", "2a", 0, 0, 0.3387], ["Ca", "4b", 0, 0.5, 0.1601], ["Sb", "2a", 0, 0, 0.7981], ["As", "2a", 0, 0, 0.5336], ["O", "2a", 0, 0, 0.1564]], "relaxed_in": "r²SCAN+rVV10", "starting_structure": "a calculated one from the Open Quantum Materials Database"}, "ground_state": {"method": "r²SCAN+rVV10", "program": "our DFT code", "energy_above_hull_meV_per_atom": 8, "magnetic_order": "none"}, "run_times": {"this_property": ["Our DFT code, r²SCAN+rVV10 single point with Bader charges (7 atoms, 243 k-points): 22 s on 4 vCPUs (AMD EPYC)."]}}